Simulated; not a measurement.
{"material": "amorphous Ga₀.₉Si₀.₁O₁.₅₅ on monolayer MoTe₂", "family": "amorphous insulators on monolayer channels", "design": {"channel": "MoTe2", "host": "Ga", "guest": "Si", "share": 0.1, "nitrogen": 0}, "what": "one cell of amorphous Ga₀.₉Si₀.₁O₁.₅₅", "formula": "Ga44O76Si5", "method": "Quenched from the melt with the learned potential PET-MAD, which also gave the vibrations, and relaxed with its cell in r²SCAN (our DFT code). The gap with vibrations is from one snapshot, so its difference from the gap at rest is noisy. A gap is at Γ. It passes over one filled level for every 20 anions, and up to as many empty ones that are spread over fewer than ten atoms. The optical permittivity is from r²SCAN in VASP.", "check_against_measurements": {"summary": "This method failed its check, against 20 barriers for holes by photoemission on MoS₂ and WS₂ of one or more layers. A change of insulator was 1.31 eV off (root mean square), where 0.5 was allowed and predicting no change gives 1.28. The values were 1.0 eV off, and the worst, one each of TiO₂ and ZnO, 2.5 eV. Three changes of channel on silica were 0.95 eV off, against 0.57. Six conduction edges by internal photoemission were from 0.4 eV too low to 1.4 eV too high. These figures are from before hydrogen was tethered to the anions in the melt. The channel's gap, which the barrier for electrons subtracts, is unchecked, as are the density, the permittivity and the bonds.", "properties": {}}, "caveats": ["By our own rule, a cell is partly crystallised if its cations' strongest Bragg peak is over half a perfect crystal's. Glassy ones have 0.15 to 0.4 of it, and some lie between.", "The hybrid's gaps of these glasses can miss those of real films by about 2 eV either way. Silica's is 9.9 eV against a measured 8.9 (Afanas'ev and Stesmans, 2000)."], "quench_ps": 14.4, "partly_crystallised": false, "density_g_cm3": 4.234, "optical_permittivity_zz": 2.952, "gap_ev": {"r2scan": 2.744, "hse06": 3.899, "dielectric_dependent_pbe0": 5.545, "dielectric_dependent_pbe0_with_vibrations": 5.358}, "cations": {"Ga": {"anions_around": 4.386, "median_bond_angstrom": 1.879}, "Si": {"anions_around": 4.0, "median_bond_angstrom": 1.632}}, "largest_force_left_ev_angstrom": 0.031, "structure_from_learned_potential": {"lattice_angstrom": [[12.035, 0.0, 0.0], [0.0, 12.035, 0.0], [0.0, 0.0, 12.035]], "sites_fractional": [["O", 0.4875, 0.5756, 0.1051], ["O", 0.2672, 0.7422, 0.7067], ["Si", 0.5924, 0.2364, 0.258], ["O", 0.9333, 0.0677, 0.1302], ["Ga", 0.5701, 0.0805, 0.451], ["O", 0.9215, 0.4176, 0.2712], ["O", 0.8435, 0.0777, 0.3139], ["Ga", 0.8103, 0.1526, 0.1687], ["Ga", 0.9602, 0.3813, 0.834], ["O", 0.2989, 0.3367, 0.3965], ["O", 0.4077, 0.761, 0.3133], ["O", 0.9603, 0.7247, 0.0295], ["Ga", 0.9657, 0.4633, 0.5853], ["Ga", 0.5087, 0.8753, 0.3028], ["O", 0.7496, 0.7253, 0.6182], ["Ga", 0.0823, 0.167, 0.8608], ["O", 0.2803, 0.5828, 0.0425], ["Si", 0.3783, 0.5034, 0.0813], ["O", 0.5784, 0.8055, 0.8084], ["Ga", 0.3489, 0.0403, 0.4695], ["O", 0.4386, 0.7392, 0.5465], ["O", 0.826, 0.5221, 0.0636], ["O", 0.8578, 0.8319, 0.2707], ["Ga", 0.3118, 0.4778, 0.3281], ["O", 0.5862, 0.5504, 0.6901], ["O", 0.8066, 0.4067, 0.855], ["Ga", 0.9779, 0.195, 0.6246], ["O", 0.981, 0.3455, 0.6804], ["O", 0.5702, 0.1149, 0.3048], ["O", 0.2046, 0.7982, 0.4508], ["O", 0.9219, 0.0552, 0.5664], ["Ga", 0.2262, 0.226, 0.3094], ["Ga", 0.04, 0.572, 0.3482], ["O", 0.2595, 0.2063, 0.1694], ["O", 0.9749, 0.1202, 0.7614], ["O", 0.3982, 0.6217, 0.8466], ["Ga", 0.4716, 0.8983, 0.8867], ["Ga", 0.3699, 0.2738, 0.1006], ["O", 0.8186, 0.696, 0.8394], ["O", 0.6908, 0.0917, 0.5297], ["Ga", 0.7369, 0.3176, 0.9596], ["O", 0.5581, 0.9938, 0.9647], ["Ga", 0.8895, 0.8187, 0.9194], ["O", 0.0129, 0.6408, 0.2141], ["O", 0.2975, 0.9647, 0.59], ["O", 0.0367, 0.7376, 0.8087], ["Ga", 0.7264, 0.7923, 0.7558], ["O", 0.4965, 0.4023, 0.5565], ["Ga", 0.3092, 0.8042, 0.5751], ["O", 0.7251, 0.2618, 0.2537], ["Ga", 0.5829, 0.4767, 0.3461], ["O", 0.6518, 0.6143, 0.9457], ["Ga", 0.049, 0.8227, 0.4623], ["Ga", 0.8044, 0.5598, 0.9087], ["O", 0.1894, 0.8014, 0.9772], ["O", 0.4713, 0.3838, 0.7734], ["O", 0.0599, 0.9046, 0.1636], ["O", 0.4014, 0.1672, 0.9849], ["O", 0.124, 0.1414, 0.5729], ["O", 0.9646, 0.8313, 0.59], ["O", 0.1066, 0.9393, 0.723], ["Ga", 0.6725, 0.9444, 0.0574], ["Ga", 0.2597, 0.7297, 0.3198], ["O", 0.9773, 0.5319, 0.8568], ["O", 0.4419, 0.1584, 0.5091], ["O", 0.6289, 0.4164, 0.0079], ["Ga", 0.8215, 0.1101, 0.461], ["Ga", 0.5217, 0.3667, 0.9095], ["O", 0.8972, 0.25, 0.4903], ["O", 0.3419, 0.9598, 0.8449], ["O", 0.0051, 0.9249, 0.9218], ["Ga", 0.9706, 0.3248, 0.378], ["Si", 0.478, 0.4694, 0.6717], ["O", 0.1868, 0.5673, 0.7947], ["Ga", 0.2963, 0.0876, 0.9111], ["Ga", 0.8035, 0.3992, 0.179], ["Ga", 0.311, 0.7303, 0.0363], ["O", 0.6697, 0.4696, 0.223], ["O", 0.2033, 0.5833, 0.345], ["O", 0.5228, 0.2444, 0.1407], ["O", 0.8302, 0.2841, 0.0744], ["Si", 0.3052, 0.6184, 0.75], ["O", 0.3593, 0.5361, 0.6567], ["O", 0.609, 0.8908, 0.189], ["Ga", 0.5034, 0.6826, 0.4256], ["Ga", 0.9363, 0.959, 0.253], ["O", 0.6286, 0.5798, 0.448], ["Ga", 0.4326, 0.3036, 0.4692], ["Ga", 0.0922, 0.085, 0.4333], ["O", 0.4478, 0.7822, 0.989], ["O", 0.3387, 0.4252, 0.1873], ["O", 0.7285, 0.6724, 0.1727], ["Ga", 0.5289, 0.6797, 0.8922], ["O", 0.7791, 0.8568, 0.0162], ["O", 0.0444, 0.2969, 0.9182], ["O", 0.1518, 0.0849, 0.976], ["O", 0.2302, 0.7564, 0.1746], ["O", 0.2244, 0.1521, 0.786], ["O", 0.8342, 0.5374, 0.5636], ["O", 0.0749, 0.2155, 0.3454], ["O", 0.2407, 0.0855, 0.3782], ["Ga", 0.1277, 0.8514, 0.8481], ["Ga", 0.715, 0.7944, 0.2607], ["Ga", 0.0436, 0.0023, 0.0473], ["O", 0.6158, 0.2348, 0.9051], ["Ga", 0.1999, 0.0492, 0.6762], ["O", 0.5386, 0.3258, 0.35], ["O", 0.0195, 0.5943, 0.6515], ["O", 0.6143, 0.7866, 0.3757], ["O", 0.6914, 0.0944, 0.0894], ["O", 0.4441, 0.5443, 0.3606], ["O", 0.0333, 0.9549, 0.3843], ["O", 0.9833, 0.6839, 0.4402], ["Ga", 0.8775, 0.6547, 0.1377], ["Ga", 0.689, 0.5848, 0.5868], ["O", 0.0374, 0.4481, 0.4498], ["O", 0.8321, 0.9021, 0.778], ["Ga", 0.5582, 0.1412, 0.0128], ["Ga", 0.9459, 0.9591, 0.6906], ["Ga", 0.9024, 0.6885, 0.5812], ["Ga", 0.6407, 0.5575, 0.0926], ["Si", 0.0593, 0.6103, 0.7828], ["Ga", 0.087, 0.7613, 0.1117], ["O", 0.4705, 0.9627, 0.4218], ["O", 0.3961, 0.3925, 0.9989]]}, "structure_after_r2scan": {"lattice_angstrom": [[11.663, 0.005, -0.009], [0.005, 12.23, -0.078], [-0.009, -0.078, 12.164]], "sites_fractional": [["O", 0.48, 0.5738, 0.1041], ["O", 0.271, 0.7434, 0.7065], ["Si", 0.5934, 0.2398, 0.2601], ["O", 0.9324, 0.0677, 0.1294], ["Ga", 0.5713, 0.0818, 0.4479], ["O", 0.9257, 0.4217, 0.2778], ["O", 0.8471, 0.0818, 0.3142], ["Ga", 0.8115, 0.1556, 0.1699], ["Ga", 0.9629, 0.3872, 0.8315], ["O", 0.2965, 0.3345, 0.3942], ["O", 0.4092, 0.7559, 0.3149], ["O", 0.9591, 0.7247, 0.028], ["Ga", 0.9728, 0.4671, 0.5886], ["Ga", 0.5089, 0.8709, 0.3059], ["O", 0.7474, 0.7225, 0.617], ["Ga", 0.0797, 0.1695, 0.8588], ["O", 0.2701, 0.5795, 0.0379], ["Si", 0.3685, 0.5003, 0.0794], ["O", 0.5761, 0.8058, 0.8081], ["Ga", 0.3467, 0.0388, 0.4705], ["O", 0.4436, 0.7391, 0.5458], ["O", 0.8299, 0.5185, 0.0615], ["O", 0.8619, 0.8376, 0.271], ["Ga", 0.3084, 0.4732, 0.3275], ["O", 0.5895, 0.5439, 0.6933], ["O", 0.8054, 0.4092, 0.8555], ["Ga", 0.9839, 0.2007, 0.6254], ["O", 0.989, 0.3507, 0.6809], ["O", 0.5708, 0.1205, 0.3054], ["O", 0.2038, 0.7923, 0.4499], ["O", 0.9379, 0.0565, 0.5553], ["Ga", 0.2215, 0.2197, 0.3132], ["Ga", 0.0317, 0.5661, 0.3446], ["O", 0.255, 0.2051, 0.1736], ["O", 0.9727, 0.123, 0.7556], ["O", 0.4015, 0.6222, 0.8465], ["Ga", 0.4676, 0.895, 0.8906], ["Ga", 0.3652, 0.2752, 0.1042], ["O", 0.8164, 0.6977, 0.837], ["O", 0.6941, 0.0879, 0.5293], ["Ga", 0.7379, 0.3223, 0.9608], ["O", 0.5519, 0.9947, 0.9672], ["Ga", 0.8909, 0.818, 0.9169], ["O", 0.0119, 0.6401, 0.2142], ["O", 0.3001, 0.962, 0.5901], ["O", 0.0385, 0.743, 0.8103], ["Ga", 0.7267, 0.7933, 0.7514], ["O", 0.4956, 0.3981, 0.5599], ["Ga", 0.3096, 0.8028, 0.5738], ["O", 0.7305, 0.265, 0.2562], ["Ga", 0.5849, 0.4762, 0.3463], ["O", 0.6545, 0.6128, 0.9496], ["Ga", 0.0433, 0.8202, 0.4529], ["Ga", 0.8058, 0.5622, 0.9067], ["O", 0.1924, 0.7992, 0.9783], ["O", 0.4659, 0.3835, 0.7745], ["O", 0.0641, 0.9077, 0.159], ["O", 0.3985, 0.168, 0.9892], ["O", 0.1345, 0.1456, 0.5766], ["O", 0.9639, 0.8319, 0.5836], ["O", 0.1083, 0.9412, 0.7243], ["Ga", 0.6691, 0.9458, 0.0607], ["Ga", 0.2574, 0.7223, 0.3194], ["O", 0.9753, 0.5372, 0.854], ["O", 0.4406, 0.1585, 0.5073], ["O", 0.6245, 0.418, 0.0073], ["Ga", 0.8252, 0.1131, 0.4597], ["Ga", 0.5158, 0.3643, 0.9095], ["O", 0.8937, 0.2532, 0.4974], ["O", 0.3296, 0.9531, 0.8528], ["O", 0.0076, 0.9243, 0.9216], ["Ga", 0.969, 0.3272, 0.3856], ["Si", 0.4772, 0.4659, 0.6736], ["O", 0.1878, 0.5714, 0.7956], ["Ga", 0.2945, 0.0864, 0.9143], ["Ga", 0.809, 0.4013, 0.178], ["Ga", 0.313, 0.7227, 0.0381], ["O", 0.6709, 0.47, 0.2219], ["O", 0.1991, 0.5795, 0.3432], ["O", 0.5225, 0.2489, 0.1442], ["O", 0.8311, 0.2857, 0.0759], ["Si", 0.308, 0.6213, 0.7491], ["O", 0.359, 0.5373, 0.6564], ["O", 0.6078, 0.8896, 0.1902], ["Ga", 0.5068, 0.6812, 0.4244], ["Ga", 0.9404, 0.963, 0.2518], ["O", 0.6316, 0.578, 0.4483], ["Ga", 0.4316, 0.302, 0.47], ["Ga", 0.0843, 0.0822, 0.4427], ["O", 0.4509, 0.7803, 0.9909], ["O", 0.3303, 0.4247, 0.1854], ["O", 0.7276, 0.6714, 0.1702], ["Ga", 0.534, 0.6823, 0.8928], ["O", 0.7742, 0.8593, 0.0084], ["O", 0.0438, 0.2996, 0.9143], ["O", 0.1469, 0.092, 0.9763], ["O", 0.232, 0.7513, 0.1754], ["O", 0.2282, 0.1502, 0.7887], ["O", 0.836, 0.535, 0.5643], ["O", 0.0676, 0.2121, 0.354], ["O", 0.2365, 0.0829, 0.3797], ["Ga", 0.137, 0.8547, 0.8485], ["Ga", 0.7183, 0.7931, 0.2569], ["Ga", 0.0432, 0.003, 0.0453], ["O", 0.6149, 0.2362, 0.9087], ["Ga", 0.2039, 0.0495, 0.678], ["O", 0.5408, 0.3278, 0.3533], ["O", 0.0219, 0.6004, 0.6522], ["O", 0.6198, 0.7839, 0.3745], ["O", 0.6891, 0.0941, 0.0931], ["O", 0.4426, 0.5428, 0.3595], ["O", 0.0385, 0.9518, 0.3803], ["O", 0.978, 0.6805, 0.4371], ["Ga", 0.8795, 0.6491, 0.1332], ["Ga", 0.6885, 0.5818, 0.588], ["O", 0.0408, 0.4483, 0.4534], ["O", 0.8333, 0.9029, 0.7709], ["Ga", 0.5581, 0.1424, 0.0139], ["Ga", 0.9485, 0.9573, 0.683], ["Ga", 0.9028, 0.6885, 0.5775], ["Ga", 0.6377, 0.555, 0.0931], ["Si", 0.0588, 0.6172, 0.7829], ["Ga", 0.0884, 0.7657, 0.108], ["O", 0.4716, 0.9641, 0.4184], ["O", 0.3873, 0.3894, 0.9992]]}, "run_times": ["r²SCAN and HSE06 on the channel in our DFT code, 2 runs (3 to 12 atoms): 17 to 235 s each on 16 vCPUs (AMD EPYC, Intel Xeon).", "melt, quench and vibrations of the glass with PET-MAD, 6 runs (125 atoms): 2,671 to 3,158 s each on 4 vCPUs (AMD EPYC).", "r²SCAN relaxation of the glass in our DFT code, 6 runs (125 atoms): 157 to 601 s each on 16 vCPUs (AMD EPYC, Intel Xeon).", "levels of the glass in our DFT code, once with HSE06 and twice with dielectric-dependent PBE0, 6 runs (125 atoms): 372 to 672 s each on 16 vCPUs (AMD EPYC).", "melt and quench of the film with PET-MAD, 16 runs (183 atoms): 2,686 to 5,617 s each on 4 vCPUs (AMD EPYC).", "relaxation of the sheet on the film with PET-MAD and D3, 16 runs (219 atoms): 542 to 863 s each on 4 vCPUs (AMD EPYC).", "r²SCAN+rVV10 relaxation of the stack in our DFT code, 16 runs (219 atoms): 113 to 386 s each on 16 vCPUs (AMD EPYC, Intel Xeon)."]}